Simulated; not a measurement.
{"formula": "CrPt9Sb2", "space_group": "P4/mmm", "property": "orbital make-up of the electronic states", "method": {"name": "r²SCAN, with Löwdin's projections of the states", "program": "our DFT code", "known_error": "In our tests on 61 crystals, our DFT code and VASP agreed within 0.05 eV on a centre and 1 point on a share nine times in ten, but another choice of orbitals often changes a share by 10 to 60% of itself, and typically moves a centre by 0.1 eV, or by 0.3 for an early metal's d and 0.7 for a metal's p."}, "notes": ["Our DFT code projects the states on free atoms' orbitals, made orthogonal by Löwdin's method, and our own script averages over energy, so counts and shares are approximate.", "A shell's centre is the mean energy of the middle 80% of its filled states, over all its element's atoms, and its marks are the means around their 10% and 90% points. Its count includes its share of the bonds, so a formally empty shell has one too.", "Energies are from the Fermi level, and states are counted down to −12 eV, or −17 for Cr 3d, Sb 5s and Sb 5p. A shell may have gaps between its marks, so its centre is a mean and needn't be a level. Weight in a distant band can pull a mark far out, and the centre too.", "Densities of states are of both spins, and are converged to about 5%, except beside narrow peaks and in dips. Those at the Fermi level are averaged over about 0.1 eV, so beside a steep edge they take in its tail.", "The rest of the states lies in shells that aren't named, such as most elements' outer s, or in no orbital, as between the atoms. Most metals' empty p shells aren't projected on, so their neighbours' counts and shares take in part of that weight.", "These states are calculated without spin–orbit coupling, which would split Pt 5d and Sb 5p.", "The remaining notes are on the crystal's structure and ground state.", "r²SCAN puts the magnetic metals Cr, Fe and Co too low in energy beside many of their compounds, so one that has been made can seem unstable, most of all where that element is among its competing phases.", "r²SCAN can give a metal moments that are too large, or that the real one lacks, and can choose the wrong order."], "caution": "The crystal's structure or ground state is in some doubt; see the notes after the results.", "structure": {"cell": {"a": 3.981, "c": 12.174}, "sites": [["Cr", "1a", 0, 0, 0], ["Pt", "1c", 0.5, 0.5, 0], ["Pt", "2e", 0, 0.5, 0.5], ["Pt", "2h", 0.5, 0.5, 0.3362], ["Pt", "4i", 0, 0.5, 0.1599], ["Sb", "2g", 0, 0, 0.3195]], "relaxed_in": "r²SCAN", "starting_structure": "a calculated one from the Alexandria database"}, "values": {"filled_shells": {"Cr 3d": {"electrons_per_atom": 4.9, "centre_eV": -1.74, "lower_mark_eV": -4.9, "upper_mark_eV": -0.2}, "Pt 5d": {"electrons_per_atom": 9.0, "centre_eV": -3.56, "lower_mark_eV": -6.0, "upper_mark_eV": -1.2}, "Sb 5s": {"electrons_per_atom": 1.7, "centre_eV": -10.4, "lower_mark_eV": -12.6, "upper_mark_eV": -1.9}, "Sb 5p": {"electrons_per_atom": 3.0, "centre_eV": -5.99, "lower_mark_eV": -8.1, "upper_mark_eV": -2.2}}, "states_at_the_fermi_level_per_eV_per_atom": 0.49, "mean_states_per_eV_per_atom_in_ranges_from_the_fermi_level": {"−1.5 to 0 eV": 0.75, "−0.3 to 0 eV": 0.79, "0 to 0.3 eV": 0.39, "0 to 1.5 eV": 0.52}, "shares_at_the_fermi_level_percent": {"Pt 5d": 77, "Cr 3d": 15, "Sb 5p": 4, "Sb 5s": 1, "the rest": 3}, "states_at_the_fermi_level_per_eV_per_atom_of_its_element": {"Cr 3d": 0.89, "Pt 5d": 0.5, "Sb 5s": 0.03, "Sb 5p": 0.11}}, "ground_state": {"method": "r²SCAN", "program": "our DFT code", "energy_above_hull_meV_per_atom": 77, "magnetic_order": "antiferromagnetic", "kind_of_order_is_decided_in_this_method": false}, "notes_on_the_results": {"notes": ["Within 1.5 eV of the Fermi level the density of states, per eV and atom and averaged over about 0.1 eV, is highest (1.15) at −0.30 eV. It stays above half of that from −0.93 to −0.08 eV. Within 1.5 eV of the Fermi level it is lowest (0.36) at the upper end of that range.", "The remaining notes are on the crystal's structure and ground state.", "The magnetic order is undecided, since the lowest states are too close to rank with confidence."]}, "run_times": {"this_property": ["Our DFT code, r²SCAN single point with density of states (24 atoms, 243 k-points, 867-point k-mesh for the density of states, spin-polarised): 2.0 min on 16 vCPUs (Intel Xeon)."]}}